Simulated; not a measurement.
{"formula": "Rb2CaCdAs2", "space_group": "P-4m2", "property": "effective masses", "method": {"name": "r²SCAN+rVV10 without spin–orbit coupling or phonons, as the bare bands' conductivity masses, averaged over each edge's carriers at 300 K", "program": "The DFT code and BoltzTraP2 26.3.1", "known_error": "In our tests against HSE06 with spin–orbit coupling, r²SCAN's mean masses were 8% off for the electrons of 12 semiconductors and 13% off for the holes of nine, which were mostly too light."}, "notes": ["A carrier's mass is the harmonic mean over directions.", "The distance to the next band is the least at one k-point, among the states within 0.1 eV of the edge.", "Spin–orbit coupling splits a degenerate valence top, and can make the holes' density-of-states mass lighter."], "caution": "The crystal's structure or ground state is in some doubt; see the notes after the results.", "structure": {"cell": {"a": 4.782, "c": 8.101}, "sites": [["Rb", "2g", 0, 0.5, 0.3605], ["Ca", "1a", 0, 0, 0], ["Cd", "1b", 0.5, 0.5, 0], ["As", "2g", 0, 0.5, 0.8036]], "relaxed_in": "r²SCAN+rVV10", "starting_structure": "a calculated one from the Open Quantum Materials Database"}, "values": {"electron_mass_mₑ": 0.15, "electron_masses_by_direction_mₑ": {"in the ab plane": 0.14, "along c": 0.2}, "electron_density_of_states_mass_mₑ": 0.15, "effective_density_of_conduction_states_at_300_K_per_cm3": 1.4e+18, "conduction_bottom_at": "Γ", "distance_to_the_next_conduction_band_eV": 1.33, "hole_mass_mₑ": 1.1, "hole_masses_by_direction_mₑ": {"in the ab plane": 0.8, "along c": 6.0}, "hole_density_of_states_mass_mₑ": 2.7, "effective_density_of_valence_states_at_300_K_per_cm3": 1.1e+20, "valence_top_at": "Z", "distance_to_the_next_valence_band_eV": 0.0}, "ground_state": {"method": "r²SCAN+rVV10", "program": "dft", "energy_above_hull_meV_per_atom": 0, "magnetic_order": "none"}, "notes_on_the_results": {"notes": ["Two bands meet at the valence top, to within 5 meV.", "The remaining notes are on the crystal's structure and ground state.", "At its size, the gap in r²SCAN+rVV10 is typically 20 to 40% too narrow, by our tests, and can be under half the real one."]}, "run_times": {"this_property": ["r²SCAN+rVV10 single point with band energies, 2 runs (6 atoms, 75 k-points): 14 s (bands at 1 k-point) and 22 s (bands at 40 k-points) on 4 vCPUs (Intel Xeon).", "r²SCAN+rVV10 single point with band energies, 5 runs (6 atoms, 75 k-points): from 9 s (bands at 159 k-points) to 16 s (bands at 320 k-points) on 16 vCPUs (Intel Xeon), summing to 61 s.", "BoltzTraP2, band interpolation and Boltzmann transport (6 atoms, 4 bands, 660 irreducible k-points): 14 s on 4 vCPUs (Intel Xeon).", "Together these used 20 vCPU-minutes."]}}